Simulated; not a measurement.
{"formula": "BaCuZn", "space_group": "P-6m2", "property": "electric field gradients and quadrupole couplings", "method": {"name": "r²SCAN", "program": "dft", "known_error": "In our tests on 74 crystals, 83 quadrupole couplings of various elements lay typically 10% from the measured ones, and within 25% four times in five, though small ones can be far off."}, "notes": ["The gradients are for atoms at rest. Vzz is the tensor's principal value of largest size. A coupling is the size of eQVzz/h, for the isotope's tabulated quadrupole moment Q (Stone, IAEA, INDC(NDS)-0833, 2021)."], "caution": "Some of these results are doubtful; see the notes after them.", "values": {"sites": {"Ba": {"Vzz_1e21_V_per_m2": -6.66, "asymmetry": 0.0, "isotope": "137Ba", "quadrupole_coupling_size_MHz": 38.0, "highest_NQR_line_MHz": 19.0}, "Cu": {"Vzz_1e21_V_per_m2": 4.34, "asymmetry": 0.0, "Vzz_axis": "along c", "isotope": "63Cu", "quadrupole_coupling_size_MHz": 23.1, "highest_NQR_line_MHz": 11.6}, "Zn": {"Vzz_1e21_V_per_m2": 6.16, "asymmetry": 0.0, "isotope": "67Zn", "quadrupole_coupling_size_MHz": 18.2, "highest_NQR_line_MHz": 5.45}}}, "structure": {"cell": {"a": 4.46, "c": 4.589}, "sites": [["Ba", "1a", 0, 0, 0], ["Cu", "1d", "1/3", "2/3", 0.5], ["Zn", "1f", "2/3", "1/3", 0.5]], "relaxed_in": "r²SCAN", "starting_structure": "a calculated one from the Alexandria database"}, "ground_state": {"method": "r²SCAN", "program": "dft", "energy_above_hull_meV_per_atom": 56, "magnetic_order": "none"}, "notes_on_the_results": {"notes": ["By Löwdin's projections, Cu's d orbitals hold 9.81 electrons, and dxy + dx²−y² − (dxz + dyz)/2 − dz² is −0.01, with z along the axis of Vzz. These counts move charge from anions to cations, so they compare only between sites with like neighbours, and to about 0.03 electron. A positive imbalance makes Vzz more positive, but uneven p orbitals, which aren't counted, often outweigh it.", "At Ba and Zn, a coarser mesh of k-points may change the gradient by up to a quarter, or by 0.04 × 10²¹ V/m² where it is small."]}, "run_times": {"this_property": ["r²SCAN single point with electric field gradients (3 atoms, 15,000 k-points): 19 s on 16 vCPUs (AMD EPYC).", "r²SCAN single point with electric field gradients (3 atoms, 18×18×18 k-mesh): 33 s on 4 vCPUs (AMD EPYC).", "r²SCAN single point (3 atoms, 15×15×15 k-mesh): 28 s on 4 vCPUs (AMD EPYC).", "Together these used 9.1 vCPU-minutes."]}}